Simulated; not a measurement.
{"formula": "Y5Pd4Al", "space_group": "P4/mmm", "property": "electric field gradients and quadrupole couplings", "method": {"name": "r²SCAN", "program": "our DFT code", "known_error": "In our tests on 74 crystals, 83 quadrupole couplings of various elements lay typically 10% from the measured ones, and within 25% four times in five, though small ones can be far off."}, "notes": ["The gradients are for atoms at rest. Vzz is the tensor's principal value of largest size. A coupling is the size of eQVzz/h, for the isotope's tabulated quadrupole moment Q (Stone, IAEA, INDC(NDS)-0833, 2021). A site's number counts its element's sites in the structure's order."], "caution": "Some of these results are doubtful; see the notes after them.", "values": {"sites": {"Y1": {"Vzz_1e21_V_per_m2": -0.23, "asymmetry": 0.0}, "Y2": {"Vzz_1e21_V_per_m2": -0.54, "asymmetry": 0.0}, "Y3": {"Vzz_1e21_V_per_m2": 0.33, "asymmetry": 0.0}, "Pd1": {"Vzz_1e21_V_per_m2": null}, "Pd2": {"Vzz_1e21_V_per_m2": -0.95, "asymmetry": 0.0, "isotope": "105Pd", "quadrupole_coupling_size_MHz": 15.2, "highest_NQR_line_MHz": 4.57}, "Al": {"Vzz_1e21_V_per_m2": -1.32, "asymmetry": 0.0, "Vzz_axis": "along c", "isotope": "27Al", "quadrupole_coupling_size_MHz": 4.66, "highest_NQR_line_MHz": 1.4}}}, "structure": {"cell": {"a": 3.505, "c": 17.806}, "sites": [["Y", "1a", 0, 0, 0], ["Y", "2g", 0, 0, 0.1969], ["Y", "2g", 0, 0, 0.3921], ["Pd", "2h", 0.5, 0.5, 0.0985], ["Pd", "2h", 0.5, 0.5, 0.2964], ["Al", "1d", 0.5, 0.5, 0.5]], "relaxed_in": "r²SCAN", "starting_structure": "a calculated one from the Alexandria database"}, "ground_state": {"method": "r²SCAN", "program": "our DFT code", "energy_above_hull_meV_per_atom": 36, "magnetic_order": "none"}, "notes_on_the_results": {"notes": ["In 10²¹ V/m², Vzz comes out as +0.74 (asymmetry 0.00) at Pd1. That isn't given as a value, since it changes much with the k-points.", "By Löwdin's projections, Al's p orbital along the axis of Vzz holds 0.93 electrons, and the two across it 0.76 each on average. These counts move charge from anions to cations, so they compare only between sites with like neighbours, and to about 0.03 electron. In our tests an imbalance of under 0.2 electron followed the gradient poorly.", "The gradient at Pd2 is what is left of large parts that cancel. In our repeats of gradients over 0.3 × 10²¹ V/m² that passed our other checks, our DFT code's and VASP's sizes differed by over a quarter at 3 of 36 sites of Pd and 12 of 55 of Pt.", "At Y1, Y2, Y3 and Pd2, a coarser mesh of k-points may change the gradient by up to a quarter, or by 0.04 × 10²¹ V/m² where it is small."]}, "run_times": {"this_property": ["Our DFT code, r²SCAN single point with electric field gradients, 2 runs (10 atoms): 8 s (900 k-points) and 14 s (1,734 k-points) on 16 vCPUs (AMD EPYC).", "Our DFT code, r²SCAN single point (10 atoms, 392 k-points): 29 s on 4 vCPUs (AMD EPYC).", "Together these used 7.8 vCPU-minutes."]}}